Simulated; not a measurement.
{"formula": "Cs2GaAlSe4", "space_group": "C2", "property": "effective masses", "method": {"name": "r²SCAN+rVV10 without spin–orbit coupling or phonons, as the bare bands' conductivity masses, averaged over each edge's carriers at 300 K", "program": "The DFT code and BoltzTraP2 26.3.1", "known_error": "In our tests against HSE06 with spin–orbit coupling, r²SCAN's mean masses were 8% off for the electrons of 12 semiconductors and 13% off for the holes of nine, which were mostly too light."}, "notes": ["A carrier's mass is the harmonic mean over directions.", "The distance to the next band is the least at one k-point, among the states within 0.1 eV of the edge.", "Coordinates of k are in the reciprocal axes of the conventional cell.", "The remaining notes are on the crystal's structure and ground state.", "The gap in r²SCAN+rVV10 is typically 20 to 30% too narrow, by our tests."], "structure": {"cell": {"a": 7.607, "b": 12.534, "c": 6.09, "beta": 113.55}, "sites": [["Cs", "2a", 0, 0, 0], ["Cs", "2b", 0, 0.283, 0.5], ["Ga", "2a", 0, 0.6388, 0], ["Al", "2b", 0, 0.6442, 0.5], ["Se", "4c", 0.1876, 0.5361, 0.3503], ["Se", "4c", 0.1865, 0.7476, 0.8455]], "relaxed_in": "r²SCAN+rVV10", "starting_structure": "a calculated one from the Open Quantum Materials Database"}, "values": {"electron_mass_mₑ": 0.63, "electron_masses_by_direction_mₑ": {"at 8° from the normal to the ab plane": 0.41, "at 8° from a": 0.63, "along b": 1.3}, "electron_density_of_states_mass_mₑ": 0.83, "effective_density_of_conduction_states_at_300_K_per_cm3": 1.9e+19, "conduction_bottom_at": "Γ", "distance_to_the_next_conduction_band_eV": 0.72, "hole_mass_mₑ": 1.8, "hole_masses_by_direction_mₑ": {"at 7° from the normal to the ab plane": 1.2, "at 7° from a": 1.3, "along b": 22}, "hole_density_of_states_mass_mₑ": 3.1, "effective_density_of_valence_states_at_300_K_per_cm3": 1.4e+20, "valence_top_at": "near k = (0, 0.46, 0)", "distance_to_the_next_valence_band_eV": 0.25}, "ground_state": {"method": "r²SCAN+rVV10", "program": "dft", "energy_above_hull_meV_per_atom": 14, "magnetic_order": "none"}, "run_times": {"this_property": ["r²SCAN+rVV10 single point with band energies, 5 runs (8 atoms, 36 k-points): from 9 s (bands at 69 k-points) to 18 s (bands at 320 k-points) on 16 vCPUs (AMD EPYC), summing to 73 s.", "r²SCAN+rVV10 single point with band energies, 2 runs (8 atoms, 36 k-points): 10 s (bands at 18 k-points) and 11 s (bands at 1 k-point) on 4 vCPUs.", "BoltzTraP2, band interpolation and Boltzmann transport (8 atoms, 4 bands, 615 irreducible k-points): 25 s on 4 vCPUs (Intel Xeon).", "Together these used 23 vCPU-minutes."]}}